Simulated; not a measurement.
{"formula": "C16H16I2O14Zn2", "space_group": "C2", "property": "refractive index and optical absorption", "method": {"name": "r²SCAN+rVV10 by independent particles, moved to HSE06's gap, without excitons, local fields, phonons or spin–orbit coupling", "program": "dft", "known_error": "In our tests on 54 crystals with direct gaps over 1.2 eV, it missed the refractive index measured below the gap by 3% on average, while Abbe numbers were about a quarter too high, and absorption near the edge was often only half the measured."}, "notes": ["Local fields, which are strong in a molecule or a molecular ion, would lower the index most along its bonds, and can halve the birefringence, though they hardly changed a carbonate's. If p, d or f levels of I form a band edge, spin–orbit coupling mixes them, which can brighten a weak or forbidden transition, though not one that parity forbids.", "Coordinates of k are in the reciprocal axes of the conventional cell.", "The remaining notes are on the crystal's structure and ground state.", "The gap in r²SCAN+rVV10 is typically 20 to 30% too narrow, by our tests."], "caution": "Some of these results are doubtful; see the notes after them.", "structure": {"cell": {"a": 10.79, "b": 9.592, "c": 11.205, "beta": 98.89}, "sites": [["Zn", "2a", 0, 0.0063, 0], ["Zn", "2a", 0, 0.4265, 0], ["H", "4c", 0.0567, 0.8098, 0.3663], ["H", "4c", 0.1052, 0.1, 0.7731], ["H", "4c", 0.1141, 0.6718, 0.0384], ["H", "4c", 0.147, 0.3261, 0.8503], ["H", "4c", 0.1706, 0.5891, 0.1523], ["H", "4c", 0.1624, 0.1868, 0.6785], ["H", "4c", 0.1752, 0.0171, 0.3066], ["H", "4c", 0.2142, 0.455, 0.9213], ["C", "4c", 0.0268, 0.7453, 0.6463], ["C", "4c", 0.0452, 0.6505, 0.5568], ["C", "4c", 0.0835, 0.8517, 0.8486], ["C", "4c", 0.1126, 0.7583, 0.7518], ["C", "4c", 0.1522, 0.5667, 0.5763], ["C", "4c", 0.1756, 0.1978, 0.1273], ["C", "4c", 0.2214, 0.6775, 0.7673], ["C", "4c", 0.2407, 0.5805, 0.6797], ["O", "4c", 0.0127, 0.9575, 0.8209], ["O", "4c", 0.0956, 0.5969, 0.0924], ["O", "4c", 0.1076, 0.3019, 0.1313], ["O", "4c", 0.133, 0.4152, 0.8886], ["O", "4c", 0.1254, 0.8254, 0.9572], ["O", "4c", 0.1692, 0.1697, 0.764], ["O", "4c", 0.1621, 0.1032, 0.0469], ["I", "4c", 0.1813, 0.4178, 0.4461]], "relaxed_in": "r²SCAN+rVV10", "starting_structure": "a measured one from the Crystallography Open Database"}, "values": {"refractive_index_at_long_wavelengths": 1.75, "electronic_permittivity": 3.07, "refractive_index_at_589_nm": 1.8, "refractive_index_at_589_nm_by_polarisation": {"at 15° from a": 1.72, "along b": 1.8, "at 24° from c": 1.88}, "birefringence_at_long_wavelengths": 0.14, "birefringence_at_589_nm": 0.157, "abbe_number": 21, "onset_of_direct_absorption_at_1_per_μm_eV": 4.27, "onset_above_band_gap_eV": 0.03, "onset_of_direct_absorption_at_10_per_μm_eV": 4.28, "direct_absorption_at_589_nm_per_μm": 0, "efficiency_of_an_ideal_solar_cell_0.5_μm_thick_by_direct_absorption_percent": 0.0}, "ground_state": {"method": "r²SCAN+rVV10", "program": "dft", "energy_above_hull_meV_per_atom": 155, "magnetic_order": "none"}, "notes_on_the_results": {"notes": ["Every transition is moved up by 0.76 eV, which makes the least direct gap 4.27 eV, as in HSE06. The band gap in HSE06 is 4.24 eV, and without phonons nothing is absorbed between the two.", "The transition across r²SCAN+rVV10's least direct gap, at the zone-boundary point k = (0, 0, 0.5), is weak: its Kane energy 2|p|²/m is 0.65 eV, as a mean over polarisations. The first transition at that point whose mean Kane energy is 1 eV or more lies 0.21 eV higher. But absorption is strong just above that gap, so the transition across the least direct gap doesn't describe the edge.", "The polarisations' onsets lie close together: their spread, from where one reaches 1 per μm to where all do, is 0.03 eV.", "Up to 11 eV, the mean ε₂, smoothed, has peaks of 2.5 at 4.6 eV, 2.3 at 5.2 eV, 1.9 at 7.5 eV and 3.0 at 8.2 eV.", "Spin–orbit coupling, which is left out, narrows the least direct gap by 0.09 eV, and may move the onsets by as much.", "The onsets share the error of HSE06's gap. In our tests on crystals other than halides to which it gave 4 to 6 eV, HSE06 missed 14 measured band gaps by 0.4 eV on average, nearly always too narrow, and 28 edges of absorption by as much, either way."]}, "run_times": {"this_property": ["HSE06 single point with band energies (50 atoms, 12 k-points, bands at 4 k-points): 95 s on 16 vCPUs (AMD EPYC).", "r²SCAN+rVV10 single point with independent-particle optics, 2 runs (50 atoms, 30 k-points): 40 s (1 k-point for the optics, 80 empty bands) and 5.4 min (131 empty bands) on 16 vCPUs (AMD EPYC).", "Together these used 2.0 vCPU-hours."]}}